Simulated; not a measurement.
{"material": "amorphous SiO₂/largely crystalline HfO₂ with an oxide layer of 75% Rb and 25% Ge", "family": "dipole layers between amorphous silica and largely crystalline hafnia", "design": {"dopant": "Rb", "codopant": "Ge", "share": 25}, "added_cations_1e14_per_cm2": {"Ge": 1.81, "Rb": 5.44}, "method": "Learned potentials made this structure. NEP89 quenched the two films, and PET-MAD relaxed them, and then, with every mass set to 25 u, melted the middle of the stack at 5000 K, held it at 3200 K for 4.5 ps, cooled it to 1400 K in 9 ps and then to 100 K, and relaxed it. r²SCAN at 500 eV (PAW, Γ point, dipole correction) then relaxed it for up to 12 steps, towards 0.12 eV/Å. Atoms tagged 0 stayed where the potentials put them, and those tagged 2 moved as one body. The undoped stacks' and crystalline oxides' values were calculated beforehand in the DFT code, with the same PAW files. A threshold shift is the vacuum step of a blank, which is the same stack with a layer of HfO₂, less this stack's.", "check_against_measurements": "This method missed its check: for six elements, differences between mean shifts were 0.32 V off, where 0.25 was allowed and predicting no change gives 0.44. That supports a large change's direction, and not its size. The other quantities are unchecked. No measured shift was compared for Ge. No measured shift was compared for Rb.", "limits": "There is no silicon channel, gate metal or fixed charge, and the layer was put at the interface by hand. The potentials have no explicit long-range electrostatics. PET-MAD's energies favour large dipoles more than r²SCAN's do, so it probably exaggerates differences between layers. The slab's free faces can set its gap. The melt's height is fixed by an assumed volume for each oxide, which the added thickness mostly repeats.", "note": "This is one small glass. Its step scatters from glass to glass by 0.6 to 1.2 V, depending on the layer, so only the mean of many is a prediction. A state's shares are as the DFT code divides it among the atoms, and another division would give other shares.", "zero_of_the_shifts": "The blank only adds HfO₂ to HfO₂, which should shift nothing, yet its vacuum step lies 0.26 ± 0.05 V from that of the stack with no layer, for an unknown cause. So the zero of these shifts is unsure by about that much, and those from the blank were mostly more negative than the measured ones.", "threshold_shift_of_all_cells_V": {"mean": -1.638, "standard_error": 0.102, "cells": 123, "mean_from_the_stack_with_no_layer": -1.373}, "r2SCAN": {"vacuum_step_hafnia_less_silica_eV": 2.63, "slab_gap_eV": 1.706, "highest_filled_state_shares": {"Si": 0.0, "O": 0.93, "Hf": 0.05, "Rb": 0.02, "Ge": 0.0}, "lowest_empty_state_shares": {"Si": 0.24, "O": 0.69, "Hf": 0.0, "Rb": 0.07, "Ge": 0.0}, "threshold_shift_V": -4.547, "largest_force_left_eV_per_angstrom": 0.077, "dopants": {"Ge": {"effective_coordination_number": 4.37, "oxygen_bond_angstrom": 1.794, "share_of_its_oxygens_on_Si": 0.33, "share_of_its_oxygens_on_Hf": 0.67}, "Rb": {"effective_coordination_number": 6.25, "oxygen_bond_angstrom": 3.031, "share_of_its_oxygens_on_Si": 0.59, "share_of_its_oxygens_on_Hf": 0.47}}, "Si_O_Si_bridges": 45, "oxygens_on_one_Si": 6, "O_O_bonds": 0}, "structure_from_the_learned_potentials": {"cell_angstrom": [10.5, 10.5, 29.0], "elements": "Si Si O O Si O Si O O O O O Si O O O Si O O O O Si O O Si O O O O O Si O O O O O O Si O O Si O O O Si O O O O O O Si O Si O O O Si O Si Si O Si Si Si Si Si O Si O Si O O O O Hf O Hf O O Hf O O Hf Hf Hf O Hf Hf O Hf O O O O O O O O Hf Hf O O O Hf Hf O Hf O O O O O Hf O O Hf Hf O O O Hf O O O O O Hf O O O Hf Hf O O O O Hf Hf Hf O O O O O Rb Rb O O Ge Rb O O Rb O Rb Rb O Ge", "tags": "111011001010100101001111001110011000111011100111001000000111101000000110222122221111121121111222212122212212221121122211112111211122212211212121111111111111111", "positions_angstrom": [[8.85, 8.752, 11.071], [0.746, 2.698, 11.802], [9.348, 7.73, 9.857], [8.092, 8.083, 7.608], [0.087, 2.378, 8.922], [8.369, 7.979, 12.36], [3.524, 4.917, 7.633], [3.116, 3.634, 6.689], [10.385, 0.754, 9.254], [4.098, 6.416, 5.141], [4.272, 3.121, 11.206], [0.769, 2.7, 5.712], [0.67, 0.019, 10.531], [2.774, 8.664, 6.111], [2.64, 6.227, 7.274], [7.738, 1.67, 9.479], [5.498, 5.743, 5.773], [0.04, 3.139, 10.331], [1.29, 6.825, 5.185], [4.812, 10.078, 5.705], [4.243, 8.398, 10.203], [4.493, 4.533, 10.42], [1.813, 3.802, 12.179], [3.815, 0.459, 10.698], [6.309, 0.128, 5.899], [5.06, 5.32, 7.28], [7.124, 8.342, 14.759], [4.33, 5.944, 11.218], [3.414, 4.585, 9.191], [6.863, 2.955, 7.343], [2.055, 2.389, 6.668], [5.149, 1.911, 9.063], [1.828, 9.528, 9.918], [10.346, 6.828, 7.527], [1.585, 2.335, 8.226], [8.13, 5.674, 8.621], [7.749, 9.831, 10.584], [8.373, 4.94, 12.884], [7.818, 3.477, 13.368], [6.619, 6.899, 5.717], [7.638, 0.927, 10.954], [1.304, 1.172, 11.452], [7.262, 5.987, 13.496], [3.594, 10.123, 8.14], [2.75, 7.057, 5.88], [8.189, 5.074, 11.223], [6.02, 4.454, 9.847], [6.516, 6.965, 10.191], [6.418, 1.572, 5.14], [9.166, 7.465, 5.286], [8.761, 1.444, 11.912], [3.431, 10.082, 6.534], [10.021, 4.987, 5.775], [7.791, 7.989, 6.0], [2.642, 0.963, 6.17], [6.151, 4.342, 5.166], [6.517, 0.387, 7.484], [5.194, 7.35, 11.065], [10.251, 9.518, 11.377], [3.431, 9.721, 9.724], [4.835, 1.714, 10.645], [9.66, 3.036, 7.695], [7.247, 5.503, 10.013], [9.029, 7.041, 8.447], [10.364, 6.546, 5.916], [6.956, 3.012, 5.709], [6.589, 1.735, 8.37], [8.534, 3.008, 5.313], [9.867, 3.431, 6.12], [0.027, 2.518, 13.28], [7.096, 7.626, 13.382], [7.341, 9.453, 5.447], [5.876, 7.455, 23.854], [8.269, 9.204, 21.846], [3.069, 0.454, 23.801], [4.508, 5.678, 19.718], [5.548, 2.205, 22.043], [9.686, 0.451, 22.332], [5.876, 0.455, 23.854], [3.019, 9.206, 21.844], [1.239, 4.474, 14.162], [6.375, 0.717, 16.649], [1.428, 0.58, 16.62], [7.999, 2.067, 19.758], [8.498, 9.092, 19.516], [7.02, 9.204, 23.431], [4.349, 7.612, 20.256], [2.661, 2.535, 19.812], [4.434, 7.455, 22.327], [2.091, 6.094, 14.076], [3.076, 9.253, 19.699], [8.448, 0.441, 14.323], [6.241, 5.532, 18.975], [5.548, 5.704, 22.042], [3.018, 2.206, 21.845], [0.627, 0.451, 23.857], [3.018, 5.708, 21.845], [8.902, 2.475, 15.623], [8.317, 3.956, 23.806], [8.229, 5.833, 19.165], [1.772, 5.702, 23.432], [5.876, 3.956, 23.856], [0.297, 9.203, 22.044], [1.803, 0.537, 19.612], [7.021, 5.704, 23.432], [1.772, 2.202, 23.432], [4.253, 3.771, 20.282], [7.021, 2.204, 23.432], [0.626, 3.953, 23.86], [3.067, 3.954, 23.8], [4.281, 0.569, 20.252], [10.324, 5.55, 18.423], [8.268, 2.206, 21.848], [5.351, 0.713, 18.468], [8.158, 4.958, 17.329], [3.068, 7.455, 23.803], [9.684, 7.452, 22.332], [4.435, 3.956, 22.328], [9.39, 9.809, 17.645], [7.692, 7.698, 18.451], [2.931, 5.666, 18.585], [9.738, 3.831, 17.272], [0.296, 5.703, 22.045], [3.648, 2.123, 17.878], [8.862, 3.883, 19.951], [9.48, 7.374, 20.252], [0.296, 2.203, 22.047], [0.27, 0.673, 18.361], [7.034, 10.497, 19.417], [6.323, 2.462, 18.926], [0.628, 7.452, 23.857], [1.773, 9.201, 23.431], [9.684, 3.952, 22.333], [1.616, 7.953, 19.494], [8.318, 7.455, 23.807], [8.318, 0.453, 23.805], [4.148, 9.6, 18.078], [8.26, 0.618, 16.3], [4.436, 0.456, 22.329], [1.258, 5.948, 19.65], [5.547, 9.205, 22.041], [9.564, 0.459, 20.143], [8.268, 5.707, 21.847], [1.074, 2.691, 18.034], [5.685, 7.925, 12.48], [5.922, 3.754, 16.404], [3.391, 0.612, 13.939], [9.904, 5.225, 13.238], [0.253, 4.573, 15.87], [8.848, 2.063, 13.735], [5.438, 7.622, 16.696], [9.06, 1.865, 17.977], [1.473, 3.992, 20.291], [10.239, 10.13, 6.719], [2.544, 2.977, 15.266], [1.342, 6.64, 11.55], [9.702, 7.222, 15.869], [6.123, 1.239, 11.487], [2.256, 2.145, 16.743]]}, "structure_after_r2SCAN": {"cell_angstrom": [10.5, 10.5, 29.0], "elements": "Si Si O O Si O Si O O O O O Si O O O Si O O O O Si O O Si O O O O O Si O O O O O O Si O O Si O O O Si O O O O O O Si O Si O O O Si O Si Si O Si Si Si Si Si O Si O Si O O O O Hf O Hf O O Hf O O Hf Hf Hf O Hf Hf O Hf O O O O O O O O Hf Hf O O O Hf Hf O Hf O O O O O Hf O O Hf Hf O O O Hf O O O O O Hf O O O Hf Hf O O O O Hf Hf Hf O O O O O Rb Rb O O Ge Rb O O Rb O Rb Rb O Ge", "tags": "111011001010100101001111001110011000111011100111001000000111101000000110222122221111121121111222212122212212221121122211112111211122212211212121111111111111111", "positions_angstrom": [[8.857, 8.816, 11.048], [0.773, 2.847, 11.778], [9.356, 7.783, 9.83], [8.092, 8.083, 7.608], [0.087, 2.425, 8.935], [8.288, 8.093, 12.324], [3.524, 4.917, 7.633], [3.116, 3.634, 6.689], [10.347, 0.823, 9.292], [4.098, 6.416, 5.141], [4.259, 3.096, 11.202], [0.769, 2.7, 5.712], [0.648, 0.127, 10.581], [2.774, 8.664, 6.111], [2.64, 6.227, 7.274], [7.758, 1.727, 9.442], [5.498, 5.743, 5.773], [0.055, 3.258, 10.289], [1.29, 6.825, 5.185], [4.812, 10.078, 5.705], [4.084, 8.35, 10.152], [4.458, 4.507, 10.432], [1.809, 3.996, 12.084], [3.85, 0.428, 10.704], [6.309, 0.128, 5.899], [5.06, 5.32, 7.28], [6.88, 8.508, 14.651], [4.305, 5.923, 11.212], [3.397, 4.575, 9.182], [6.863, 2.955, 7.343], [2.055, 2.389, 6.668], [5.151, 1.894, 9.068], [1.773, 9.639, 9.895], [10.346, 6.828, 7.527], [1.585, 2.335, 8.226], [8.13, 5.674, 8.621], [7.804, 9.895, 10.47], [8.329, 5.103, 12.787], [7.78, 3.605, 13.099], [6.619, 6.899, 5.717], [7.683, 0.974, 10.911], [1.319, 1.308, 11.423], [7.209, 6.108, 13.454], [3.594, 10.123, 8.14], [2.75, 7.057, 5.88], [8.129, 5.296, 11.149], [5.981, 4.449, 9.827], [6.367, 7.0, 10.008], [6.418, 1.572, 5.14], [9.166, 7.465, 5.286], [8.838, 1.492, 11.819], [3.431, 10.082, 6.534], [10.021, 4.987, 5.775], [7.791, 7.989, 6.0], [2.642, 0.963, 6.17], [6.151, 4.342, 5.166], [6.517, 0.387, 7.484], [5.101, 7.348, 10.979], [10.256, 9.57, 11.395], [3.379, 9.744, 9.726], [4.85, 1.694, 10.664], [9.66, 3.036, 7.695], [7.155, 5.559, 9.944], [9.029, 7.041, 8.447], [10.364, 6.546, 5.916], [6.956, 3.012, 5.709], [6.589, 1.735, 8.37], [8.534, 3.008, 5.313], [9.867, 3.431, 6.12], [-0.014, 2.712, 13.205], [6.989, 7.731, 13.316], [7.341, 9.453, 5.447], [5.432, 7.766, 23.577], [7.824, 9.514, 21.57], [2.624, 0.765, 23.525], [4.144, 5.978, 19.465], [5.103, 2.515, 21.766], [9.241, 0.762, 22.055], [5.431, 0.766, 23.578], [2.575, 9.516, 21.568], [1.174, 4.727, 14.072], [5.998, 0.998, 16.359], [1.113, 0.807, 16.392], [7.614, 2.388, 19.495], [8.117, 9.395, 19.29], [6.576, 9.514, 23.155], [3.942, 7.921, 19.964], [2.261, 2.855, 19.549], [3.99, 7.765, 22.051], [2.079, 6.332, 13.951], [2.705, 9.55, 19.404], [8.23, 0.656, 14.192], [5.875, 5.86, 18.698], [5.103, 6.014, 21.765], [2.574, 2.516, 21.568], [0.182, 0.762, 23.581], [2.574, 6.018, 21.568], [8.755, 2.72, 15.414], [7.872, 4.266, 23.529], [7.876, 6.137, 18.899], [1.328, 6.012, 23.156], [5.431, 4.266, 23.579], [-0.148, 9.514, 21.768], [1.426, 0.839, 19.366], [6.577, 6.014, 23.156], [1.327, 2.513, 23.155], [3.846, 4.079, 20.0], [6.576, 2.514, 23.156], [0.182, 4.263, 23.583], [2.623, 4.265, 23.524], [3.905, 0.851, 19.963], [9.969, 5.87, 18.183], [7.824, 2.516, 21.571], [4.982, 1.028, 18.235], [7.829, 5.238, 17.05], [2.624, 7.766, 23.527], [9.24, 7.763, 22.056], [3.991, 4.266, 22.051], [9.025, 10.115, 17.395], [7.347, 8.014, 18.181], [2.563, 5.981, 18.329], [9.434, 4.144, 17.023], [-0.148, 6.013, 21.769], [3.303, 2.389, 17.638], [8.482, 4.2, 19.685], [9.094, 7.672, 19.979], [-0.149, 2.513, 21.77], [-0.091, 0.967, 18.125], [6.666, 10.811, 19.132], [5.953, 2.781, 18.635], [0.184, 7.763, 23.58], [1.328, 9.512, 23.154], [9.24, 4.263, 22.056], [1.22, 8.302, 19.126], [7.873, 7.765, 23.53], [7.873, 0.764, 23.528], [3.789, 9.905, 17.747], [7.912, 0.918, 16.14], [3.991, 0.766, 22.052], [0.898, 6.277, 19.416], [5.102, 9.516, 21.765], [9.174, 0.762, 19.87], [7.824, 6.017, 21.57], [0.725, 2.953, 17.757], [5.622, 7.974, 12.346], [5.485, 4.079, 16.142], [3.729, -0.068, 14.838], [9.86, 5.42, 13.072], [0.06, 4.892, 15.689], [8.797, 2.234, 13.618], [5.204, 7.743, 16.622], [8.698, 2.185, 17.74], [1.059, 4.302, 19.994], [10.339, 10.024, 6.945], [2.344, 3.216, 15.072], [1.353, 6.749, 11.415], [9.625, 7.622, 15.789], [6.173, 1.255, 11.457], [1.927, 2.373, 16.503]]}, "run_times": ["melt and quench of 2 cells with the learned potential PET-MAD, 64 runs (159 atoms): 2,054 to 6,371 s each on 4 vCPUs (AMD EPYC, Intel Xeon).", "r²SCAN relaxation, 125 runs (159 atoms): 105 to 773 s each on 16 vCPUs (AMD EPYC, Intel Xeon).", "HSE06 single point, 4 runs (159 atoms): 440 to 1,208 s each on 16 vCPUs (AMD EPYC, Intel Xeon)."]}